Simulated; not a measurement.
{"formula": "SrCo5As3", "space_group": "Cmcm", "property": "Bader charges", "method": {"name": "r²SCAN, with Bader's analysis of the density", "program": "our DFT code", "known_error": "In our tests on over 100 crystals, our DFT code's and VASP's mean charges of an element differed by 0.01 e in the median, and by about 0.3 e at most, in perchlorates, where our DFT code's match a calculation with all the electrons."}, "notes": ["Sites are numbered by element in the order of the structure's list, and are given only where an element's atoms differ by 0.05 e or more.", "A Bader charge is not an oxidation state: in a salt it's usually smaller, and in an alloy it also counts how the atoms share the space.", "Our own script averages the atoms' charges, and gives any maximum of the density on a bond between two like atoms of a non-metal or metalloid to those atoms.", "Electrons between the atoms, as in an electride, count as an atom's unless the density has a maximum there.", "The remaining notes are on the crystal's structure and ground state.", "r²SCAN puts the magnetic metals Cr, Fe and Co too low in energy beside many of their compounds, so one that has been made can seem unstable, most of all where that element is among its competing phases.", "r²SCAN can give a metal moments that are too large, or that the real one lacks, and can choose the wrong order."], "caution": "The crystal's structure or ground state is in some doubt; see the notes after the results.", "structure": {"cell": {"a": 3.828, "b": 12.138, "c": 11.668}, "sites": [["Sr", "4c", 0, 0.1693, 0.25], ["Co", "4a", 0, 0, 0], ["Co", "8f", 0, 0.1884, 0.561], ["Co", "8f", 0, 0.4519, 0.1477], ["As", "4c", 0, 0.8848, 0.25], ["As", "8f", 0, 0.3762, 0.5428]], "relaxed_in": "r²SCAN", "starting_structure": "a calculated one from the Alexandria database"}, "values": {"mean_charges_e": {"Sr": 1.4, "Co": 0.12, "As": -0.67}, "charges_of_unlike_sites_e": {"Co1": 0.23, "Co2": 0.08, "Co3": 0.1}, "mean_basin_volumes_Å3": {"Sr": 17.6, "Co": 12.3, "As": 18.7}}, "ground_state": {"method": "r²SCAN", "program": "our DFT code", "energy_above_hull_meV_per_atom": 62, "magnetic_order": "antiferromagnetic"}, "notes_on_the_results": {"notes": ["The remaining notes are on the crystal's structure and ground state.", "In its magnetic order, a distortion strains the crystal by up to 1.3% and shifts atoms by up to 0.05 Å, which is averaged out in the structure that is given."]}, "run_times": {"this_property": ["Our DFT code, r²SCAN single point with Bader charges (36 atoms, 240 k-points, spin-polarised): 31 min on 16 vCPUs (Intel Xeon)."]}}